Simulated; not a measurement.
{"formula": "Ni2FeSbO6", "space_group": "R3", "property": "band gap and magnetic moments under pressure", "method": {"name": "r²SCAN+U (U = 2.4 eV on Ni and 2.5 eV on Fe), from cells of slightly less and more volume with the shape and atoms relaxed, at 0 K", "program": "dft", "known_error": "In our tests of r²SCAN on nine mostly stiff crystals without moments, the gap's dE/d ln V was on average 1.0 eV from the measured one and its dE/dP 7 meV per GPa, though a soft crystal's error per GPa can be many times that, and those tests say nothing of a magnet's slopes."}, "notes": ["The slopes leave out spin–orbit coupling, which can change them.", "The remaining notes are on the crystal's structure and ground state.", "In our tests on oxides, the gap in r²SCAN with a U missed measured ones by 0.5 eV on average, and was about as often too wide as too narrow.", "r²SCAN+U can choose the wrong magnetic order, or give one to a crystal that really has none."], "caution": "Some of these results are doubtful; see the notes after them.", "structure": {"cell": {"a": 5.121, "c": 13.84}, "sites": [["Ni", "3a", 0, 0, 0], ["Ni", "3a", 0, 0, 0.4944], ["Fe", "3a", 0, 0, 0.2048], ["Sb", "3a", 0, 0, 0.6981], ["O", "9b", 0.0356, 0.3519, 0.7664], ["O", "9b", 0.0374, 0.6773, 0.2686]], "relaxed_in": "r²SCAN+U (U = 2.4 eV on Ni and 2.5 eV on Fe)", "starting_structure": "a calculated one from the Alexandria database"}, "values": {"gap_slope_with_pressure_meV_per_GPa": 0.6, "gap_slope_with_log_volume_eV": -0.13, "least_direct_gap_slope_with_log_volume_eV": -0.02, "log_moment_slope_with_log_volume": 0.06, "hydrostatic_bulk_modulus_GPa": 199}, "ground_state": {"method": "r²SCAN+U", "program": "dft", "energy_above_hull_meV_per_atom": 21, "band_gap_eV": 2.38, "band_gap_with_spin_orbit_eV": 2.34, "magnetic_order": "antiferromagnetic"}, "notes_on_the_results": {"notes": ["With 2% less and more volume (steps of 0.02 in ln V), and the shape and atoms relaxed, in the same magnetic order, the pressure changes by +4.15 and −3.79 GPa, which is a bulk modulus of 199 GPa. Each 1% of volume changes a by 0.31% and c by 0.39%.", "The r²SCAN+U gap changes by +1 meV when squeezed and by −4 meV when stretched, so dE/d ln V is −0.13 eV and dE/dP is 0.6 meV per GPa. The two sides differ, so that slope is rough.", "The least direct gap changes by −1 meV when squeezed and by −2 meV when stretched, so its dE/d ln V is −0.02 eV and its dE/dP is 0.1 meV per GPa. The two sides differ, so that slope is rough.", "The integral of the spin density's size, which is 0.87 μB per atom, changes by −0.13% when squeezed and by +0.12% when stretched, so d ln m/d ln V is 0.06.", "A slope of under 1 eV in the volume is within the method's error, so even its sign is unsure."]}, "run_times": {"this_property": ["r²SCAN+U relaxation in a fixed cell, 5 runs (20 atoms, 242 k-points, spin-polarised): from 23 s (1 step) to 51 s (5 steps) on 16 vCPUs (AMD EPYC), summing to 2.7 min.", "r²SCAN+U single point with band energies, 3 runs (20 atoms, 242 k-points, spin-polarised): from 21 s (bands at 35 k-points) to 29 s (bands at 36 k-points) on 16 vCPUs (AMD EPYC), summing to 75 s.", "Together these used 63 vCPU-minutes."]}}